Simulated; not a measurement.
{"formula": "Y2HfO5", "space_group": "Cmcm", "property": "lattice thermal conductivity", "of": {"temperature_K": 600}, "method": {"name": "the phonons' Boltzmann equation with three-phonon, four-phonon and isotope scattering, and wave-like tunnelling between branches, on forces from r²SCAN", "program": "The DFT code, phono3py 4.13 and FourPhonon 1.3, with our own scripts for the force constants", "known_error": "In our test of r²SCAN near 300 K on 44 crystals that are bonded in three dimensions, it lay typically 13% above single crystals' measured values and 50% above polycrystals', and one in ten was off by a factor of 2."}, "notes": ["The crystal is taken as perfectly ordered, and any mixing of its elements on one kind of site, as in a solid solution, would usually lower the conductivity, and greatly if their masses differ widely.", "The conductivity is a mean over directions, for the perfect lattice as it is at 0 K, whether or not that survives to this temperature.", "The force constants were fitted to the forces in 86 randomly displaced supercells, with Born charges found by perturbation theory with r²SCAN.", "The strongest bonds set the cubic forces' share, which says little of a loosely held atom.", "The carriers' medians are weighted by the heat that each mode carries, and that of the free path needn't be the product of the other two. These medians follow whichever modes still carry the heat, so more scattering can raise them.", "Branches are counted from the lowest at each wavevector.", "The phonons' mesh has 550 wavevectors, and a listed mode's share of the heat is that of all its equivalent wavevectors together. The modes nearest Γ also stand for the longer waves that the mesh misses, so their shares, and those of the lowest frequencies, depend on the mesh.", "Tunnelling between branches is in the conductivity, and is left out of the shares of the heat and of the medians.", "The grains' walls are taken to scatter every phonon. The values by axis within one grain have the bulk crystal's tunnelling.", "Wavevectors q are in the reciprocal axes of the conventional cell. After ≡ comes the shortest equivalent one.", "The values leave out spin–orbit coupling.", "The remaining notes are on the crystal's structure and ground state.", "The gap in r²SCAN is typically 20 to 30% too narrow, by our tests."], "caution": "The crystal's structure or ground state is in some doubt; see the notes after the results.", "values": {"conductivity_W_per_m_K": 4.9, "conductivity_by_axis_W_per_m_K": {"a": 5.4, "b": 3.7, "c": 5.6}, "isotopically_pure_conductivity_W_per_m_K": 4.9, "conductivity_in_100_nm_grains_W_per_m_K": 3.6, "conductivity_by_axis_within_one_100_nm_grain_W_per_m_K": {"a": 4.2, "b": 2.7, "c": 3.9}, "frequency_below_which_heat_is_carried_in_100_nm_grains_cm-1": {"50%": 79, "90%": 286}, "percent_of_heat_by_the_lowest_three_branches_in_100_nm_grains": 57, "lattice_thermal_diffusivity_mm2_per_s": 2.0, "isochoric_heat_capacity_MJ_per_m3_K": 2.5, "heat_carriers": {"median_free_path_nm": 24, "median_speed_km_per_s": 3.0, "median_lifetime_ps": 6.9, "percent_of_heat_capacity_that_carries_half_the_heat": 0.97}, "frequency_below_which_heat_is_carried_cm-1": {"50%": 60, "90%": 225}, "percent_of_heat_by_frequency_cm-1": {"0 to 50": 39, "50 to 100": 35, "100 to 150": 8, "150 to 200": 5, "200 to 250": 4, "250 to 300": 2, "300 to 350": 1, "350 to 400": 2, "over 400": 4}, "percent_of_heat_by_branch": {"1": 27, "2": 25, "3": 16, "4": 6, "5": 5, "6": 1, "7 to 48": 20}, "modes_that_carry_the_most_heat": [{"branch": 2, "at": "q = (0, 1/5, 1/5)", "equivalent_wavevectors": 4, "frequency_cm-1": 32, "speed_km_per_s": 3.7, "lifetime_ps": 63, "percent_of_heat": 3.5}, {"branch": 2, "at": "q = (0, 0, 1/5)", "equivalent_wavevectors": 2, "frequency_cm-1": 21, "speed_km_per_s": 3.3, "lifetime_ps": 130, "percent_of_heat": 3.4}, {"branch": 2, "at": "q = (1/11, 0, 0)", "equivalent_wavevectors": 2, "frequency_cm-1": 25, "speed_km_per_s": 3.2, "lifetime_ps": 95, "percent_of_heat": 3.0}, {"branch": 1, "at": "q = (0, 1/5, 1/5)", "equivalent_wavevectors": 4, "frequency_cm-1": 23, "speed_km_per_s": 3.1, "lifetime_ps": 76, "percent_of_heat": 2.9}, {"branch": 3, "at": "q = (0, 1/5, 0)", "equivalent_wavevectors": 2, "frequency_cm-1": 40, "speed_km_per_s": 6.7, "lifetime_ps": 21, "percent_of_heat": 2.1}, {"branch": 2, "at": "q = (1/11, 1/5, 1/5)", "equivalent_wavevectors": 8, "frequency_cm-1": 38, "speed_km_per_s": 3.2, "lifetime_ps": 19, "percent_of_heat": 1.6}, {"branch": 3, "at": "q = (1/11, 1/5, 1/5)", "equivalent_wavevectors": 8, "frequency_cm-1": 67, "speed_km_per_s": 5.5, "lifetime_ps": 6.5, "percent_of_heat": 1.6}, {"branch": 3, "at": "q = (0, 0, 1/5)", "equivalent_wavevectors": 2, "frequency_cm-1": 41, "speed_km_per_s": 6.5, "lifetime_ps": 16, "percent_of_heat": 1.6}], "heat_capacity_weighted_anharmonic_linewidth_percent_of_frequency": 3.9, "cubic_forces_at_classical_thermal_displacements_percent_of_harmonic": 20, "four_phonon_percent_of_heat_carrying_phonons_scattering": 10, "tunnelling_percent_of_conductivity": 11}, "structure": {"cell": {"a": 4.091, "b": 11.187, "c": 10.835}, "sites": [["Y", "8f", 0, 0.1395, 0.0662], ["Hf", "4c", 0, 0.8232, 0.25], ["O", "4c", 0, 0.2654, 0.25], ["O", "8f", 0, 0.0486, 0.6191], ["O", "8f", 0, 0.2909, 0.5875]], "relaxed_in": "r²SCAN", "starting_structure": "a calculated one from the Materials Project"}, "ground_state": {"method": "r²SCAN", "program": "dft", "energy_above_hull_meV_per_atom": 50, "magnetic_order": "none"}, "notes_on_the_results": {"notes": ["The conductivity would be 12% higher without four-phonon scattering, and unchanged in the relaxation-time approximation.", "Our own correction for the longest sound waves, which phono3py's mesh samples poorly, gives 11% of the conductivity.", "Tunnelling isn't calculated again for the mean values without four-phonon scattering, with one isotope of each element and in grains, but is held at 0.51 W/(m K).", "By the fitted force constants, the lowest optical mode at Γ is 74 cm⁻¹, moving the atoms mostly along a, with 82% of its kinetic energy on Hf and 11% on O; and the lowest mode of the waves that double the cell, at the zone-boundary point q = (1, 0, 0) ≡ (0, 1, 0), is 32 cm⁻¹, moving the atoms mostly along a, with 45% of its kinetic energy on Hf, 39% on Y and 15% on O. Under 40 cm⁻¹ the fit can be off by tens of cm⁻¹, and can hide a weak instability.", "A separate calculation of its harmonic spectrum, by frozen waves, found no imaginary mode at its own wavevectors.", "The remaining notes are on the crystal's structure and ground state.", "Another structure of this formula, one from the Materials Project in space group Pnma, lies 18 meV per atom below the crystal."]}, "run_times": {"this_property": ["Drawing of randomly displaced supercells: 2 s on 4 vCPUs (AMD EPYC).", "r²SCAN single point, 52 runs: from 8 s (80 atoms, 3 k-points) to 40 s (64 atoms, 2×2×2 k-mesh) on 16 vCPUs, summing to 13 min.", "r²SCAN single point, 38 runs: from 12 s (48 atoms, 4 k-points) to 48 s (64 atoms, 4 k-points) on 4 vCPUs (AMD EPYC), summing to 17 min.", "r²SCAN DFPT permittivity and Born charges with their ground state (16 atoms, 48 k-points, further k-points of its own for the field's response): 16 s on 16 vCPUs (AMD EPYC).", "phono3py and FourPhonon, phonon Boltzmann transport with three-phonon scattering and randomly sampled four-phonon processes, after a fit of force constants to given forces (16 atoms, 550 three-phonon q-points): 4.8 min on 16 vCPUs (Intel Xeon).", "Together these used 5.9 vCPU-hours."]}}